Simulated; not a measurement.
{"property": "hyperfine couplings of a paramagnetic defect, as ESR and ENDOR would see them", "host": "zinc-blende GaAs", "formula": "GaAs", "defect": "B on a site of Ga next to O on a site of As", "symbol": "B_Ga–O_As", "charge": 0, "spin_S": "1/2", "method": "Every coupling is calculated by DFT, and not measured, in the plane-wave PAW program VASP 6.6.1 (a patched build), with the tensors as in Szász, Hornos, Marsman and Gali (Phys. Rev. B 88, 075202). Each is under its method's name: the screened hybrid HSE06; DD-PBE0, an unscreened hybrid with a share of 1/ε∞ = 0.086 of exact exchange (with ε∞ from r²SCAN in our DFT code); the meta-GGA r²SCAN; or the GGA PBEsol. With less exact exchange a trapped carrier tends to spread further. The cell has 216 sites, on r²SCAN's lattice from our DFT code, with one mean-value k-point, a cutoff of 400 eV and the PAW files As_GW, B, Ga_GW and O. The starting structure and the spin came from an earlier search over sites, shapes and spins, in r²SCAN and HSE06 in our DFT code. HSE06 relaxed it at that spin, aiming at forces under 0.05 eV/Å. Each method was then made self-consistent at that one structure and spin, from HSE06's orbitals. To show the one k-point's error, which is probably smaller in the hybrids, PBEsol was also run on a 2×2×2 Monkhorst–Pack mesh. The contact term includes VASP's perturbative term for the core's polarisation at B and O, which VASP finds with a GGA's potential in every method. It leaves out the frozen core's polarisation at As and Ga. No quadrupole coupling is given for Ga, as the field gradient there depends too much on the PAW file or on spin–orbit coupling. The calculation is scalar-relativistic, with no spin–orbit coupling, and so has no g shift and no orbital term. It has no vibrations either. Nuclear spins, moments and abundances are from EasySpin's table, after Stone (IAEA INDC(NDS)-0658 and 0650).", "lab_check": "For nuclei other than transition-metal guests' own, the method passed its check against 73 measured couplings of 45 centres: HSE06's median error in a coupling's size was 7%, with 65 within 30%. DD-PBE0's was 7%, r²SCAN's 10% and PBEsol's 19%. HSE06's median error in 16 measured quadrupole couplings' sizes was 8%, and 58 of 71 centres had the point group of their source's model. Signs weren't checked, and many of the measured values were read from abstracts or from others' tables. Another 8 measured centres have no finished calculation.", "known_error": "In tests in HSE06 on a few centres, the largest coupling of the atom with the most spin changed by up to 7% in a cell twice as large (5 centres, in SiC, AlN, Si₃N₄ and HfO₂), by up to 3% with a higher cutoff and finer grids (9 centres), and by under 1% when relaxed further (10). In the first two of those tests, weaker couplings changed by up to 11% and 6%. All of those were at the Γ point. For five more centres in smaller cells of InGaZnO₄, In₂O₃ and ZnO, three of them at a mean-value point, the higher cutoff and finer grids changed none by over 4%. In narrower gaps the spin reaches further, and the errors are larger: for Se⁺ in Si, in PBEsol, 512 sites on a mesh changed the nearest Si's coupling by about 20%, and a weaker one by over a factor of two. Each PAW file was tested on a few small radicals or free ions, against all-electron X2C in PySCF in the same functional, with the coupling's operator by our own code. Each isotope below has VASP's error in a for the worst test with s-like spin, and for the worst with pure p or d spin, whose a comes from polarisation alone, where there was such a test. Those errors are percentages of the all-electron HSE06 value, and a positive one lies on the side away from zero. With p or d spin, much of r²SCAN's and PBEsol's difference from HSE06 in a is this error in the core's treatment, so b and the atoms' spins compare the functionals more fairly. The field gradients weren't tested in that way. Quadrupole couplings of B, Zn, Ga, Ge and In may be somewhat off. Searching 61 defects again, with three times the random moves, found a lower state at 7 of their 183 stable charges (4%).", "definitions": "Couplings are for H = S·A·I, with the state's whole spin S, and include the sign of the isotope's magnetic moment. The isotropic part a is the contact term. The axial part b is half of the dipolar principal value of largest size, so an axial tensor has a + 2b along its axis and a − b across it. At g = 2, 28.0 MHz splits a line by 1 mT. Vzz is the electric field gradient's principal value of largest size, and η is |Vxx − Vyy|/|Vzz|. In the methods other than HSE06, b and Vzz are from the principal values whose axes lie nearest to HSE06's. An atom's spin is the net spin, in electrons, of all the space that is nearer to it than to any other atom, so a vacancy's is shared among its neighbours. The parts by angular momentum are those within its PAW sphere, which misses much of a diffuse orbital and can take in some of a neighbour's. Places are in Å from the defect's middle. They and the axes are in the Cartesian frame of the primitive cell below. A small v is a vacancy.", "notes": ["In the search this charge was never the lowest, at any Fermi level in the gap, so it would be seen only out of equilibrium, as after light or irradiation."], "structure_in_HSE06": {"in_words": "One O lies 0.63 Å from a 4-fold site of As, with 3 Ga at 1.99 Å. One B lies 0.50 Å from a 4-fold site of Ga, with 3 As at 2.06 Å. Those two atoms are 3.58 Å apart.", "atoms_as_element_x_y_z_spin": ["O 1.03 1.03 1.03 0.03", "B -1.03 -1.03 -1.03 0.60", "Ga -0.44 1.98 1.98 0.01", "Ga 1.98 -0.44 1.98 0.01", "Ga 1.98 1.98 -0.44 0.01", "As 0.43 -2.05 -2.06 0.00", "As -2.06 -2.05 0.43 0.00", "As -2.06 0.44 -2.06 0.00"]}, "spin_on_all_atoms_by_element": {"HSE06": {"As": 0.13, "B": 0.6, "Ga": 0.24, "O": 0.03}, "DD-PBE0": {"As": 0.17, "B": 0.54, "Ga": 0.26, "O": 0.03}, "r²SCAN": {"As": 0.12, "B": 0.6, "Ga": 0.25, "O": 0.03}, "PBEsol": {"As": 0.22, "B": 0.44, "Ga": 0.3, "O": 0.03}, "PBEsol on the mesh": {"As": 0.22, "B": 0.44, "Ga": 0.31, "O": 0.03}}, "isotopes": {"¹¹B": {"I": "3/2", "γ/2π_MHz/T": 13.663, "Q_barn": 0.04059, "natural_abundance_percent": 80.1, "tests_on_radicals": {"with s-like spin": {"all_electron_a_in_HSE06_MHz": 375, "VASP's_error_percent": {"HSE06": 1, "r²SCAN": 2, "PBEsol": 4}}, "with pure p spin": {"all_electron_a_in_HSE06_MHz": -22.0, "VASP's_error_percent": {"HSE06": 99, "r²SCAN": -81, "PBEsol": 5}}, "VASP's_error_in_b_in_HSE06_percent": 2}}, "¹⁷O": {"I": "5/2", "γ/2π_MHz/T": -5.774, "Q_barn": -0.0256, "natural_abundance_percent": 0.038, "tests_on_radicals": {"with s-like spin": {"all_electron_a_in_HSE06_MHz": -275, "VASP's_error_percent": {"HSE06": 3, "r²SCAN": 15, "PBEsol": 6}}, "with pure p spin": {"all_electron_a_in_HSE06_MHz": -58.8, "VASP's_error_percent": {"HSE06": 5, "r²SCAN": 69, "PBEsol": 19}}, "VASP's_error_in_b_in_HSE06_percent": 2}}, "⁶⁹Ga": {"I": "3/2", "γ/2π_MHz/T": 10.248, "Q_barn": 0.171, "natural_abundance_percent": 60.108, "tests_on_radicals": {"with s-like spin": {"all_electron_a_in_HSE06_MHz": 1783, "VASP's_error_percent": {"HSE06": 1, "r²SCAN": -4, "PBEsol": 1}}, "with pure p spin": {"all_electron_a_in_HSE06_MHz": -310, "VASP's_error_percent": {"HSE06": 6, "r²SCAN": 39, "PBEsol": 2}}, "VASP's_error_in_b_in_HSE06_percent": 3}}, "⁷⁵As": {"I": "3/2", "γ/2π_MHz/T": 7.315, "Q_barn": 0.314, "natural_abundance_percent": 100.0, "tests_on_radicals": {"with s-like spin": {"all_electron_a_in_HSE06_MHz": 1127, "VASP's_error_percent": {"HSE06": 2, "r²SCAN": -3, "PBEsol": 3}}, "with pure p spin": {"all_electron_a_in_HSE06_MHz": -25.0, "VASP's_error_percent": {"HSE06": 43, "r²SCAN": 218, "PBEsol": -30}}, "VASP's_error_in_b_in_HSE06_percent": 1}}}, "about_the_shells": "No symmetry was imposed on the runs. The approximate point group has those of the crystal's operations that keep the nearby atoms within 0.07 Å (0.2 Å in a flexible network, if its bonds match), and the main spins and their couplings within 15%, in HSE06 or on a mesh if one was run. Spins and tensors are averaged over it, since the supercell and its k-point often have less symmetry than the defect. Where they split like nuclei by more than that, the group found is too low. A shell is the nuclei of one element that lie about as far from the defect's middle and whose principal values match within about 5% of the largest, by symmetry or by chance. Its values are their mean, and its place, neighbours and axis are those of one of them. Only the defect's own atoms, those with the most spin and the most strongly coupled are given, and none that lies nearly as close to the defect's image in the next cell. The values are for one frozen structure, whose spin can be gathered on fewer atoms than ESR finds. A real centre that hops or tunnels between like distortions shows their average, and one on another of the host's sites may differ.", "approximate_point_group": "C3v", "shells": [{"nucleus": "¹¹B", "count": 1, "role": "the defect's own and the one with the most spin in HSE06", "place_Å": "-1.03 -1.03 -1.03", "neighbours": "3 As at 2.06 Å", "spin_on_each_atom": {"HSE06": 0.604, "DD-PBE0": 0.536, "r²SCAN": 0.597, "PBEsol": 0.438, "PBEsol on the mesh": 0.444}, "spin_in_its_sphere_in_HSE06": {"s": 0.034, "p": 0.254}, "isotropic_a_MHz": {"HSE06": 117, "DD-PBE0": 96.9, "r²SCAN": 162, "PBEsol": 74.5, "PBEsol on the mesh": 72.9}, "core's_part_of_a_in_HSE06_MHz": -44.3, "axial_b_MHz": {"HSE06": 31.5, "DD-PBE0": 28.7, "r²SCAN": 32.4, "PBEsol": 22.9, "PBEsol on the mesh": 23.3}, "principal_values_in_HSE06_MHz": [180, 85.4, 85.4], "axis_of_b_in_HSE06": "0.58 0.58 0.58", "quadrupole_coupling_eQVzz/h_MHz": {"HSE06": 0.2, "DD-PBE0": 0.39, "r²SCAN": 0.13, "PBEsol": 0.7, "PBEsol on the mesh": 0.7}, "η_in_HSE06": 0.0}, {"nucleus": "¹⁷O", "count": 1, "role": "the defect's own", "place_Å": "1.03 1.03 1.03", "from_the_nearest_atom_with_the_most_spin_Å": 3.58, "neighbours": "3 Ga at 1.99 Å", "spin_on_each_atom": {"HSE06": 0.028, "DD-PBE0": 0.03, "r²SCAN": 0.029, "PBEsol": 0.034, "PBEsol on the mesh": 0.033}, "spin_in_its_sphere_in_HSE06": {"s": 0.004, "p": 0.005}, "isotropic_a_MHz": {"HSE06": -36.1, "DD-PBE0": -49.2, "r²SCAN": -42.2, "PBEsol": -69.5, "PBEsol on the mesh": -61.5}, "core's_part_of_a_in_HSE06_MHz": 0.01, "axial_b_MHz": {"HSE06": -1.22, "DD-PBE0": -1.07, "r²SCAN": -1.44, "PBEsol": -0.76, "PBEsol on the mesh": -1.01}, "principal_values_in_HSE06_MHz": [-38.5, -34.8, -34.8], "axis_of_b_in_HSE06": "0.58 0.58 0.58", "quadrupole_coupling_eQVzz/h_MHz": {"HSE06": 7.66, "DD-PBE0": 7.41, "r²SCAN": 7.41, "PBEsol": 7.16, "PBEsol on the mesh": 7.13}, "η_in_HSE06": 0.0}, {"nucleus": "⁶⁹Ga", "count": 3, "place_Å": "-3.58 -3.58 -0.77", "from_the_nearest_atom_with_the_most_spin_Å": 3.61, "neighbours": "4 As at 2.45 to 2.47 Å", "spin_on_each_atom": {"HSE06": 0.04, "DD-PBE0": 0.038, "r²SCAN": 0.04, "PBEsol": 0.035, "PBEsol on the mesh": 0.035}, "spin_in_its_sphere_in_HSE06": {"s": 0.019, "p": 0.017, "d": 0.003}, "isotropic_a_MHz": {"HSE06": 300, "DD-PBE0": 294, "r²SCAN": 299, "PBEsol": 270, "PBEsol on the mesh": 276}, "axial_b_MHz": {"HSE06": 8.49, "DD-PBE0": 7.59, "r²SCAN": 8.89, "PBEsol": 6.48, "PBEsol on the mesh": 6.27}, "principal_values_in_HSE06_MHz": [317, 293, 290], "axis_of_b_in_HSE06": "0.46 0.46 0.76"}, {"nucleus": "⁷⁵As", "count": 3, "place_Å": "-5.00 0.66 -5.00", "from_the_nearest_atom_with_the_most_spin_Å": 5.85, "neighbours": "4 Ga at 2.45 to 2.46 Å", "spin_on_each_atom": {"HSE06": 0.021, "DD-PBE0": 0.021, "r²SCAN": 0.021, "PBEsol": 0.02, "PBEsol on the mesh": 0.02}, "spin_in_its_sphere_in_HSE06": {"s": 0.003, "p": 0.009}, "isotropic_a_MHz": {"HSE06": 71.5, "DD-PBE0": 76.4, "r²SCAN": 74.3, "PBEsol": 81.8, "PBEsol on the mesh": 83.1}, "axial_b_MHz": {"HSE06": 6.59, "DD-PBE0": 6.54, "r²SCAN": 6.81, "PBEsol": 5.91, "PBEsol on the mesh": 5.91}, "principal_values_in_HSE06_MHz": [84.7, 65.5, 64.3], "axis_of_b_in_HSE06": "0.58 -0.56 0.58", "quadrupole_coupling_eQVzz/h_MHz": {"HSE06": 3.47, "DD-PBE0": 4.52, "r²SCAN": 4.03, "PBEsol": 6.73, "PBEsol on the mesh": 6.97}, "η_in_HSE06": 0.89}, {"nucleus": "⁶⁹Ga", "count": 6, "place_Å": "-0.74 1.98 -3.49", "from_the_nearest_atom_with_the_most_spin_Å": 3.9, "neighbours": "4 As at 2.44 to 2.49 Å", "spin_on_each_atom": {"HSE06": 0.007, "DD-PBE0": 0.007, "r²SCAN": 0.007, "PBEsol": 0.006, "PBEsol on the mesh": 0.007}, "spin_in_its_sphere_in_HSE06": {"s": 0.003, "p": 0.003}, "isotropic_a_MHz": {"HSE06": 48.5, "DD-PBE0": 48.2, "r²SCAN": 51.0, "PBEsol": 45.1, "PBEsol on the mesh": 54.2}, "axial_b_MHz": {"HSE06": 1.51, "DD-PBE0": 1.38, "r²SCAN": 1.64, "PBEsol": 1.2, "PBEsol on the mesh": 1.24}, "principal_values_in_HSE06_MHz": [51.5, 47.3, 46.7], "axis_of_b_in_HSE06": "-0.53 -0.29 0.80"}, {"nucleus": "⁷⁵As", "count": 3, "place_Å": "-2.06 0.44 -2.06", "from_the_nearest_atom_with_the_most_spin_Å": 2.06, "neighbours": "1 B at 2.06 Å and 3 Ga at 2.47 to 2.49 Å", "spin_on_each_atom": {"HSE06": 0.001, "DD-PBE0": 0.005, "r²SCAN": -0.007, "PBEsol": 0.009, "PBEsol on the mesh": 0.009}, "spin_in_its_sphere_in_HSE06": {"s": -0.002, "p": -0.019, "d": 0.009}, "isotropic_a_MHz": {"HSE06": -37.8, "DD-PBE0": -23.3, "r²SCAN": -17.2, "PBEsol": -18.2, "PBEsol on the mesh": -19.4}, "axial_b_MHz": {"HSE06": 4.14, "DD-PBE0": 3.13, "r²SCAN": 4.89, "PBEsol": 2.0, "PBEsol on the mesh": 2.02}, "principal_values_in_HSE06_MHz": [-44.7, -39.2, -29.6], "axis_of_b_in_HSE06": "-0.71 0.00 0.71", "quadrupole_coupling_eQVzz/h_MHz": {"HSE06": 5.34, "DD-PBE0": 8.08, "r²SCAN": 8.69, "PBEsol": 8.24, "PBEsol on the mesh": 7.89}, "η_in_HSE06": 0.27}, {"nucleus": "⁶⁹Ga", "count": 3, "place_Å": "-6.42 -6.42 -0.75", "from_the_nearest_atom_with_the_most_spin_Å": 7.62, "neighbours": "4 As at 2.46 Å", "spin_on_each_atom": {"HSE06": 0.005, "DD-PBE0": 0.006, "r²SCAN": 0.005, "PBEsol": 0.006, "PBEsol on the mesh": 0.006}, "spin_in_its_sphere_in_HSE06": {"s": 0.002, "p": 0.002, "d": 0.001}, "isotropic_a_MHz": {"HSE06": 25.2, "DD-PBE0": 31.0, "r²SCAN": 29.0, "PBEsol": 37.3, "PBEsol on the mesh": 33.4}, "axial_b_MHz": {"HSE06": 1.06, "DD-PBE0": 1.05, "r²SCAN": 1.19, "PBEsol": 0.98, "PBEsol on the mesh": 0.96}, "principal_values_in_HSE06_MHz": [27.4, 24.5, 23.9], "axis_of_b_in_HSE06": "0.43 0.43 0.80"}, {"nucleus": "⁶⁹Ga", "count": 3, "place_Å": "-3.59 -6.44 -3.59", "from_the_nearest_atom_with_the_most_spin_Å": 6.51, "neighbours": "4 As at 2.45 to 2.46 Å", "spin_on_each_atom": {"HSE06": 0.002, "DD-PBE0": 0.003, "r²SCAN": 0.002, "PBEsol": 0.003, "PBEsol on the mesh": 0.003}, "spin_in_its_sphere_in_HSE06": {"s": 0.001, "p": 0.001}, "isotropic_a_MHz": {"HSE06": 22.2, "DD-PBE0": 24.9, "r²SCAN": 24.4, "PBEsol": 25.5, "PBEsol on the mesh": 24.8}, "axial_b_MHz": {"HSE06": 0.53, "DD-PBE0": 0.56, "r²SCAN": 0.58, "PBEsol": 0.55, "PBEsol on the mesh": 0.55}, "principal_values_in_HSE06_MHz": [23.3, 21.7, 21.7], "axis_of_b_in_HSE06": "0.63 0.44 0.63"}], "agreement_between_methods": {"about": "Each is against HSE06. The overlap is 1 − Σ|s − s′|/Σ(|s| + |s′|) over all atoms, and is 1 where their spins are the same. The counts and the mean are over the shells above that have a principal value of 5 MHz or more in HSE06, and the mean is of the changes' sizes, in the principal value whose axis lies nearest to that of HSE06's largest.", "DD-PBE0": {"overlap_of_the_atoms'_spins": 0.92, "shells_with_the_same_sign_of_a": "8 of 8", "same_strongest_shell": true, "mean_change_in_the_largest_principal_value_percent": 16}, "r²SCAN": {"overlap_of_the_atoms'_spins": 0.97, "shells_with_the_same_sign_of_a": "8 of 8", "same_strongest_shell": true, "mean_change_in_the_largest_principal_value_percent": 15}, "PBEsol": {"overlap_of_the_atoms'_spins": 0.81, "shells_with_the_same_sign_of_a": "8 of 8", "same_strongest_shell": true, "mean_change_in_the_largest_principal_value_percent": 32}}, "host_crystal": {"space_group": "F-43m", "primitive_cell_Å": ["2.8340 -2.8341 0.0000", "-2.8340 0.0000 -2.8340", "2.8340 2.8341 0.0000"], "supercell_matrix": [[3, 6, 3], [3, 0, 3], [3, 0, -3]], "nearest_image_Å": 17}, "run_times": ["a rough start in PBEsol or PBEsol+U, an HSE06 relaxation, and the couplings in HSE06 and then in the three other methods, and in PBEsol on a mesh, in VASP (216 atoms): 11,056 s on 32 vCPUs (AMD EPYC)."]}